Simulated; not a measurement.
{"formula": "ZrAu2", "space_group": "I4/mmm", "property": "relaxed structure and ground state", "method": {"name": "r²SCAN", "program": "dft", "spin_orbit_shift_from": {"band gap": "r²SCAN+SOC", "formation energy": "r²SCAN+SOC"}, "in_general": "The crystal is relaxed with density functional theory in a plane-wave PAW code, using r²SCAN, a meta-GGA functional, with spin. DFT starts from a learned potential's guess (PET-MAD or PET-OMat) where that lies near the starting structure, and from the starting structure too where the guess goes far. A few collinear magnetic orders are tried wherever a moment survives, and the relaxation keeps the starting symmetry unless such an order lowers it. All this is at 0 K, for perfectly ordered crystals, without zero-point energy, spin–orbit coupling, a Hubbard U or long-range dispersion forces."}, "values": {"volume_Å3_per_atom": 18.76, "density_g_per_cm3": 14.32, "formation_energy_eV_per_atom": -0.637, "cohesive_energy_eV_per_atom": 4.82, "band_gap_eV": 0.0, "formation_energy_with_spin_orbit_eV_per_atom": -0.668, "band_gap_with_spin_orbit_eV": 0.0, "magnetic_order": "antiferromagnetic", "net_spin_moment_μB_per_formula_unit": 0.0, "largest_atomic_spin_moment_μB": 0.22}, "structure": {"cell": {"a": 3.572, "c": 8.819}, "sites": [["Zr", "2a", 0, 0, 0], ["Au", "4e", 0, 0, 0.3317]], "relaxed_in": "r²SCAN", "starting_structure": "a calculated one from the Materials Project", "before_relaxation": {"space_group": "I4/mmm", "cell": {"a": 3.57, "c": 8.831}, "sites": [["Zr", "2a", 0, 0, 0], ["Au", "4e", 0, 0, 0.3317]]}}, "notes_on_the_results": {"notes": ["Relaxed ZrAu₂: space group I4/mmm, 3 atoms in the primitive cell, 18.76 Å³ per atom, 14.32 g/cm³", "Neighbours: Zr has 10 Au at 2.93 Å and 4 Zr at 3.57 Å. Au has 5 Au (4 at 2.91 and 1 at 2.97 Å) and 5 Zr at 2.93 Å.", "Formation energy: −0.637 eV per atom, from ω-Zr (space group P6/mmm, lower in r²SCAN than its usual form) and fcc Au (space group Fm-3m).", "Magnetism: undecided, since the lowest states are too close to rank with confidence. The results here are for one of them, which is antiferromagnetic, with no net moment. Spins are parallel out to 5.05 Å, and opposed in all of the Zr–Zr pairs at 5.08 Å and in none at 7.14 Å. The spins form alternating (001) layers, 4.4 Å apart. The moments within atomic spheres, whose radii are about 0.4 of each atom's shortest bond and so grow with it, are Zr ±0.22 μB. DFT often gives a metal weak moments that the real one lacks, so these may not be real.", "This is the lowest state found from six collinear starts. On the structure relaxed from parallel spins, rougher runs with fewer k-points give the states these energies in meV per Zr, by the share of Zr–Zr pairs that are opposed: this order (none at 5.05 Å and all at 5.08 Å), −3.9; parallel, 0; no moments, +10.7. With the full k-points, and relaxed only where that promised a gain, this state lies 1.2 meV per Zr below parallel spins. Relaxing this order promised next to no gain, so its structure is the one to which the parallel start relaxed.", "Band gap (r²SCAN): none, so it is a metal. The density of states at the Fermi level, averaged over about 0.1 eV, is 0.34 per eV per atom.", "In r²SCAN it is a metal with spin–orbit coupling and without it. The coupling lowers the density of states at the Fermi level by 0.01 per eV per atom, to 0.33.", "Spin moments in μB with the coupling (and without it, on the same k-mesh), given without their signs, and started from the ground state's own along c: Zr 0.20 (0.22). Orbital moments aren't counted.", "In r²SCAN the coupling lowers the formation energy by 0.031 eV per atom, to −0.668."]}, "run_times": {"this_calculation": ["r²SCAN single point, 5 runs: from 4 s (3 atoms, 576 k-points, light settings) to 16 s (6 atoms, 288 k-points, spin-polarised, light settings) on 4 vCPUs (AMD EPYC), summing to 38 s.", "r²SCAN single point, 2 runs (spin-polarised): 12 s (6 atoms, 2,000 k-points) and 37 s (12 atoms, 144 k-points, light settings) on 16 vCPUs.", "r²SCAN relaxation (3 atoms, 600 k-points, spin-polarised, 5 steps): 12 s on 4 vCPUs (AMD EPYC).", "r²SCAN relaxation (3 atoms, 4,000 k-points, spin-polarised, 4 steps): 16 s on 16 vCPUs (AMD EPYC).", "r²SCAN single point (6 atoms, 288 k-points, spin-polarised, light settings): 19 s on 4 vCPUs (AMD EPYC).", "r²SCAN single point with band energies (6 atoms, 2,000 k-points, bands at 186 k-points, spin-polarised): 15 s on 16 vCPUs (AMD EPYC).", "r²SCAN single point with density of states (6 atoms, 216 k-points, 1,728-point k-mesh for the density of states, spin-polarised): 15 s on 4 vCPUs (AMD EPYC).", "r²SCAN+SOC single point with density of states (6 atoms, 216 k-points, 1,728-point k-mesh for the density of states): 58 s on 16 vCPUs (AMD EPYC).", "Together these used 42 vCPU-minutes."]}}